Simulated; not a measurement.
{"film": "amorphous In–Ga–Zn oxide (In:Ga:Zn = 3:2:1)", "defect": "one added H", "method": "Plane-wave PAW DFT in VASP 6.6.1, with the potentials In_d, Ga_d_GW, Zn, O and H, at 450 eV, in a periodic amorphous cell of about 72 metal atoms, made self-consistent at the one k-point (¼, ¼, ¼). Each run begins with a rough one in PBEsol, which in a charged cell gives a BRMIX warning, as it starts from neutral atoms. Every run is a single point at a structure that r²SCAN relaxed in our DFT code, in a cell that a learned potential had quenched. A defect's structure is a minimum from a search about one site. It needn't be the lowest there, nor its charge the stable one. The cell has one defect for about 100 O, and a uniform background cancels any charge. Its O are matched to the perfect film's by the least movement, which also names any vacant site, and a distance from the defect is from the nearest of that site and its H. r²SCAN and LAK are meta-GGAs, and HSE06 is a screened hybrid. A shift is a core electron's binding energy, as XPS sees it, less its element's mean in the perfect cell. An initial-state shift has no hole, and is that of the depth of r²SCAN's 1s level, for the metals too. A shift with the hole comes from the cost in total energy of taking an electron from one atom's O 1s, In 3d, Ga 2p or Zn 2p shell and out of the cell, while the valence electrons relax, without spin, and the atoms and the other core electrons are held. That cost less the 1s level's depth is set against its mean over eight O, or two atoms of that metal, drawn at random from the perfect cell, and the difference is added to the initial-state shift. A defect's cell is aligned with the perfect one on the levels of the half of the atoms that lie furthest from the defect. The atoms described are any hydroxyl's O, the nearest metal to any H on metal and, where electrons are trapped, the nearby metal or pair of metals whose spheres gain most s electrons in r²SCAN. Beside an H, those must also match the metals that hold the electrons in our DFT code. If that leaves no O or no metal, the most changed one is added, which is that within 4 Å whose 1s level the defect moves most, up or down. In, Ga and Zn count as bonded to O within 2.65, 2.35 and 2.5 Å, and to H within 2.45, 2.2 and 2.25, and H to O within 1.3.", "film's_making": "The film is modelled by 8 cubic, periodic and stoichiometric cells of 174 atoms, with no surface and no hydrogen of their own. A learned potential cooled each from a melt, at 10 K/ps from 1,900 to 700 K, at no pressure. r²SCAN relaxed the cells to zero pressure, though a cube keeps a shear stress of about 1 GPa, and aged them: it put a vacancy (neutral, and +2) or a proton at each O, or a hydride beside each metal atom, relaxed, undid that and relaxed again, and kept any form that was over 0.04 eV lower with no O–O or metal–metal bond. A wider search can still find lower ones. A sputtered or ALD film isn't made so, and its structure may differ.", "known_errors": "An initial-state shift can have the wrong sign beside a defect: in our first 450 or so defects, r²SCAN's hole added 0.4 to 1.0 eV at a hydroxyl, and took 0.3 to 1.0 eV from a metal with trapped electrons, 0.2 ± 0.1 from a hydride's metal and 0.1 ± 0.2 from an O beside a vacancy. Beside a charged defect that was alone, with no free carriers, the shifts would be roughly 0.2 eV higher for each positive charge and lower for each negative one, which can be 100% of them, and that isn't added. The few drawn atoms leave the zero of the shifts with a hole unsure by about 0.04 eV, or 8% of a shift of 0.5 eV. In five defects' cells, a cutoff of 600 eV or four k-points moved r²SCAN's shifts by at most 0.01 eV, or 2% of their mean size. Between gases, such shifts were within about 5% of those of PySCF with all electrons, though each metal had only two or three gases. No larger cell was tried, and no second code has repeated a film.", "lab_check": "Against hydroxyls' measured O 1s shifts in eight crystalline hydroxides and oxyhydroxides, r²SCAN's were 14% (0.16 eV) off on average, mostly too small, which passes our bar of 25%. LAK's and HSE06's were 12% off. In amorphous InGaZnO₄, ZnGa₂O₄ and ZnAl₂O₄, seven separations of O 1s from a metal's line, less the same in that metal's own oxide, were 92% (0.23 eV) off in r²SCAN, which misses that bar, though the sources themselves scatter by 0.1 to 0.3 eV. The shifts of metal–metal bonds in GaSe and InSe had the right sign and were 33% too small, but are too few for a test. No shift at a vacancy or a hydride was checked.", "series": "XPS shifts: added H atoms in amorphous In–Ga–Zn oxide (In:Ga:Zn = 3:2:1)", "cell": {"name": "cell 6, site 108", "atoms_with_no_defect": "In36 Ga24 Zn12 O102", "side_Å": 13.09, "film's_density_g/cm³": 6.15}, "charge": "+1", "hydrogen_is": "a hydroxyl", "atoms_within_4_Å_of_the_defect_or_described_below,_by_their_numbers_in_this_cell,_xyz_in_Å": "H 174: 0.00 0.00 0.00; O 153: -0.13 -0.53 0.84; O 169: -0.38 1.09 -1.22; In 24: -1.10 0.96 2.05; Zn 68: -0.97 -2.34 0.25; O 152: -0.58 -2.10 -1.65; Zn 61: 2.54 -0.83 -0.80; In 0: -0.79 -0.26 -2.73; O 171: 2.66 -0.02 1.16; In 9: 1.46 -1.74 2.00; Ga 58: 2.22 1.82 1.36; O 140: 0.72 2.04 2.39; Ga 49: -1.09 2.80 -1.20; O 165: 2.04 -2.53 -0.05; O 108: 1.91 2.85 -0.16; O 93: -1.41 3.11 0.61; O 101: -2.81 -1.97 0.75; O 114: 3.03 0.70 -1.75; O 82: -1.60 -0.96 3.06; In 17: 1.78 2.27 -2.27; O 126: -2.95 -0.07 -2.33; In 25: -3.77 -0.19 0.11; O 124: -3.19 1.12 1.69; O 158: -0.03 -3.54 1.59; O 149: 2.24 -1.86 -2.68; O 138: 0.89 0.86 -3.76", "atoms": [{"line": "O 1s of atom 153", "is": "a hydroxyl's O", "neighbours_(and_how_many_O_each_metal_has)": "Zn at 2.08 Å (4 O), In at 2.15 Å (6 O), In at 2.32 Å (6 O); H at 0.999 Å", "from_the_defect_Å": 1.0, "in_the_perfect_film": "Zn at 1.98 Å (4 O), In at 2.11 Å (6 O), In at 2.12 Å (5 O), Zn at 2.21 Å (5 O)", "moved_from_there_Å": 0.52, "initial-state_shift_in_r²SCAN_eV": 0.83, "of_which_the_change_from_the_perfect_film_eV": 1.06, "shift_with_the_hole_eV": {"r²SCAN": 1.31, "LAK": 1.42, "HSE06": 1.33}}, {"line": "Zn 2p of atom 61", "is": "the most changed metal within 4 Å", "neighbours": "O at 1.88, 1.92, 2.12 and 2.16 Å; nearest metal Ga at 3.04 Å", "from_the_defect_Å": 2.79, "in_the_perfect_film": "O at 1.93, 1.97, 2.11, 2.21 and 2.37 Å; nearest metal In at 2.97 Å", "moved_from_there_Å": 0.48, "initial-state_shift_in_r²SCAN_eV": 0.53, "of_which_the_change_from_the_perfect_film_eV": 0.34, "shift_with_the_hole_eV": {"r²SCAN": 0.36, "LAK": 0.39, "HSE06": 0.36}}], "other_atoms_within_4_Å": {"columns": "the atom (and its neighbours), its distance from the defect in Å, its initial-state shift in r²SCAN, and the change in that from the perfect film, in eV", "rows": ["O 169 (InGa, was In2Ga) 1.68 -0.12 -0.18", "In 24 (6 O, was 5 O) 2.52 0.58 -0.01", "Zn 68 (4 O) 2.55 0.33 0.27", "O 152 (In2GaZn) 2.73 0.09 0.06", "In 0 (5 O) 2.85 0.18 -0.14", "O 171 (In2GaZn) 2.90 0.22 0.26", "In 9 (6 O) 3.03 0.16 0.20", "Ga 58 (4 O) 3.17 0.04 -0.01", "O 140 (In2Ga) 3.23 0.11 0.02", "Ga 49 (4 O) 3.24 0.02 0.07", "O 165 (In2Zn2, was In2GaZn2) 3.25 -0.15 0.36", "O 108 (InGa2) 3.44 0.08 0.00", "O 93 (In2GaZn, was InGaZn) 3.47 0.73 0.34", "O 101 (In2GaZn) 3.52 0.37 -0.01", "O 114 (InGaZn) 3.57 -0.41 0.04", "O 82 (In2Ga) 3.58 -0.60 -0.18", "In 17 (5 O) 3.67 0.01 -0.16", "O 126 (In2Ga2) 3.76 0.83 0.17", "In 25 (6 O) 3.78 0.30 0.01", "O 124 (In3Zn) 3.78 0.61 0.23", "O 158 (InGaZn2) 3.88 0.53 0.19", "O 149 (Ga2Zn2) 3.96 0.28 0.36", "O 138 (In3Zn) 3.96 0.37 -0.21"]}, "initial-state_shifts_in_r²SCAN_of_the_cell's_101_O_other_than_a_hydroxyl's": {"mean_change_from_the_perfect_film_of_the_15_within_4_Å_eV": 0.1, "greatest_eV": {"here": 0.83, "at_the_same_sites_in_the_perfect_film": 0.77}, "number_over_+0.8_eV": {"here": 1, "at_the_same_sites_in_the_perfect_film": 0}}, "rough_addition_to_the_shifts_beside_the_defect_if_it_were_alone,_with_no_background_or_free_carriers,_as_a_point_charge_in_the_film's_calculated_static_permittivity_eV": 0.18, "mean_seconds_for_one_hole_on_16_vCPUs,_with_the_last_two_starting_from_r²SCAN's_orbitals": {"the start in PBEsol": 425, "r²SCAN": 770, "LAK": 842, "HSE06": 3846}, "run_times": ["r²SCAN ground state, with core levels and field gradients, in VASP, 2 runs (174 to 175 atoms): 574 to 827 s each on 16 vCPUs (AMD EPYC, Intel Xeon).", "single points with a core hole in r²SCAN, then LAK, then HSE06, in VASP, 2 runs (175 atoms): 4,491 to 7,279 s each on 16 vCPUs (AMD EPYC).", "LAK ground state, with core levels and field gradients, in VASP (175 atoms): 812 s on 16 vCPUs (AMD EPYC).", "HSE06 ground state, with core levels and field gradients, in VASP (175 atoms): 5,031 s on 16 vCPUs (AMD EPYC)."]}